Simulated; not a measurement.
{"formula": "Li2Pt3B", "space_group": "P4_332", "property": "sound speeds, the Debye temperature, and rough estimates of the thermal conductivity", "method": {"name": "Christoffel's equation for sound, starting from the crystal as relaxed in r²SCAN", "program": "VASP 6.6.1", "in_general": "The elastic constants, from strained cells in the ground state's own method, give the speeds and the Debye temperature. Cahill's model gives the conductivity of a glass, and Slack's formula a rough one for the crystal, with no scattering calculated and the anharmonicity guessed from Poisson's ratio. In our test on 51 measured crystals, with r²SCAN's elastic constants, Slack's was typically off by a factor of 2.6, either way. The ground state's own program gives the stresses. Our own scripts fit the elastic constants to them, and apply the published formulas."}, "values": {"longitudinal_sound_speed_of_a_polycrystal_in_km/s": null, "shear_sound_speed_of_a_polycrystal_in_km/s": null, "Debye_mean_of_the_sound_speeds_in_km/s": null, "highest_sound_speed_in_any_direction_in_km/s": null, "lowest_sound_speed_in_any_direction_in_km/s": null, "acoustic_impedance_of_a_polycrystal_in_MRayl": null, "Debye_temperature_from_the_elastic_constants_in_K": null, "least_lattice_thermal_conductivity_at_300_K_by_Cahill's_model_in_W/(m_K)": null, "lattice_thermal_conductivity_at_300_K_by_Slack's_formula_in_W/(m_K)": null}, "structure": {"cell": {"a": 6.789}, "sites": [["Li", "8c", 0.4461, 0.4461, 0.4461], ["Pt", "12d", 0.125, 0.688, 0.562], ["B", "4a", 0.125, 0.125, 0.125]], "relaxed_in": "r²SCAN", "starting_structure": "a measured one from the Crystallography Open Database"}, "notes_on_the_results": {"notes": ["Sound, from the elastic constants by VASP's r²SCAN: not settled. Two cells with opposite strains lie on average 6.62 meV per atom lower than they would if their stress were linear in the strain, so the stresses give no reliable elastic constants. That happens where a strain of that size tips the atoms towards another arrangement."]}, "run_times": {"this_calculation": ["The learned potential PET-OMat, finite-difference Hessian to precondition DFT's relaxation, 3 runs (24 atoms): 14 to 16 s each on 4 vCPUs (AMD EPYC), summing to 44 s.", "VASP, r²SCAN relaxation in a fixed cell for the elastic constants, 2 runs (24 atoms, 9×9×9 k-mesh): 1.8 h (12 steps) and 2.5 h (15 steps) on 32 vCPUs.", "VASP, r²SCAN relaxation in a fixed cell for the elastic constants (24 atoms, 9×9×9 k-mesh, 5 steps): 36 min on 16 vCPUs (AMD EPYC).", "VASP, r²SCAN single point for the elastic constants (24 atoms, 9×9×9 k-mesh): 4.7 min on 16 vCPUs (Intel Xeon).", "Together these used 149 vCPU-hours."]}}